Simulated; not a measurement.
{"formula": "Ti2Si", "space_group": "Pnma", "property": "Bader charges", "method": {"name": "r²SCAN, with Bader's analysis of the density", "program": "our DFT code", "known_error": "In our tests on over 100 crystals, our DFT code's and VASP's mean charges of an element differed by 0.01 e in the median, and by about 0.3 e at most, in perchlorates, where our DFT code's match a calculation with all the electrons."}, "notes": ["Sites are numbered by element in the order of the structure's list, and are given only where an element's atoms differ by 0.05 e or more.", "A Bader charge is not an oxidation state: in a salt it's usually smaller, and in an alloy it also counts how the atoms share the space.", "Our own script averages the atoms' charges, and gives any maximum of the density on a bond between two like atoms of a non-metal or metalloid to those atoms.", "Electrons between the atoms, as in an electride, count as an atom's unless the density has a maximum there."], "caution": "The crystal's structure or ground state is in some doubt; see the notes after the results.", "values": {"mean_charges_e": {"Ti": 0.94, "Si": -1.87}, "charges_of_unlike_sites_e": {"Ti1": 0.97, "Ti2": 0.9}, "mean_basin_volumes_Å3": {"Ti": 11.8, "Si": 22.0}}, "structure": {"cell": {"a": 5.326, "b": 4.223, "c": 8.122}, "sites": [["Ti", "4c", 0.0982, 0.25, 0.1901], ["Ti", "4c", 0.1569, 0.25, 0.5331], ["Si", "4c", 0.1913, 0.25, 0.8575]], "relaxed_in": "r²SCAN", "starting_structure": "a calculated one from the Open Quantum Materials Database"}, "ground_state": {"method": "r²SCAN", "program": "our DFT code", "energy_above_hull_meV_per_atom": 74, "magnetic_order": "antiferromagnetic", "kind_of_order_is_decided_in_this_method": false}, "notes_on_the_results": {"notes": ["The remaining notes are on the crystal's structure and ground state.", "The crystal lies 74 meV per atom above another structure of this formula, one built by analogy with a form of Hf₂Si, in space group I4/mcm.", "The magnetic order is undecided, since the lowest states are too close to rank with confidence. DFT often gives a metal weak moments that the real one lacks, so this one's may not be real."]}, "run_times": {"this_property": ["Our DFT code, r²SCAN single point with Bader charges (12 atoms, 500 k-points, spin-polarised): 58 s on 16 vCPUs (AMD EPYC)."]}}